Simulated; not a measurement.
{"material": "amorphous As₁₈Se₈₂", "family": "infrared chalcogenide glasses", "design": {"base": "Se", "second": "As", "second_percent": 18, "third": null, "third_percent": 0, "fourth": null, "fourth_percent": 0}, "nominal_atomic_percent": {"As": 18.0, "Se": 82.0}, "method": "One cell of this glass, which learned potentials quenched from the melt and DFT then relaxed. One cell's values scatter about the glass's. The melts were cooled under a load, which was chosen to bring six trial glasses near their measured densities. So fast a quench leaves more disorder than a real glass has, and the composition may really crystallise or unmix. VASP then calculated the cells in r²SCAN+rVV10 at one k-point, without spin. A cell counts as relaxed if no force is over 0.15 eV/Å. A learned potential proposes how the ions follow a strain or a field, and directions in which it slides are pinned. That can leave one cell's modulus a fifth too high. The moduli are Voigt's averages, an upper bound. Neighbours are counted within 0.4 Å of the sum of their covalent radii but not across four-membered rings, and their means are over the atoms. The mean bond length averages each kind of bond's median. The formation energy is from the elements' crystals and molecules, whose runs had their own cutoff and k-meshes, with no correction. The electrons' responses are plain r²SCAN's. The spectrum is of independent electrons on a finer mesh, with the empty bands raised by HSE06's shift. Tauc's line is fitted where α is 100,000 to 400,000 per cm. The index is at 1550 nm, from that spectrum alone. The index leaves out the defects' absorption, below the Tauc gap or under 0.25 eV in r²SCAN. A nearly gapless cell's index can be a fifth from the others'.", "check_against_measurements": {"summary": "Against measurements on chalcogenide films and glasses, this method's mean error, and its root-mean-square error in a change, were: density 3% low and 4% (32 cases, and 1 with no value); Young's modulus 14% low and 20% (32 cases); index 7% high and 11% (18 cases); dielectric constant κ 4% high and 24% (8 cases, and 2 with no value); Tauc gap 22% low and 29% (27 cases). Over amorphous materials of all sorts, they were 1% high and 2% for 50 bond lengths, and 1% high and 13% for 53 coordination numbers. Between like materials the Tauc gap did no better than predicting no change. There were too few cases to judge dielectric constant κ. No formation energy or thermal conductivity was compared.", "properties": {"density": {"bar": "met", "least_change_taken_as_resolved": "10%"}, "Young's modulus": {"bar": "missed, with an error in a change of 20%, against a bar of 13% and 44% for predicting no change", "least_change_taken_as_resolved": "22%"}, "refractive index": {"bar": "missed, with an error in a change of 11%, against a bar of 3.5% and 22% for predicting no change", "least_change_taken_as_resolved": "13%"}, "mean bond length": {"bar": "missed, with an error in a change of 2.7% among films, against a bar of 2% and 22% for predicting no change", "least_change_taken_as_resolved": "4%"}, "mean coordination number": {"bar": "missed, with an error in a change of 13% (15% among films), against a bar of 10% and 69% for predicting no change", "least_change_taken_as_resolved": "17%"}}, "failed": {"Tauc gap, between like materials": "an error in a change of 29%, against a bar of 9% and 24% for predicting no change"}}, "atoms_in_the_cell": {"As": 18, "Se": 82}, "density_g_per_cm3": 4.268, "youngs_modulus_gpa": 12.358, "mean_coordination": 2.16, "mean_bond_length_angstrom": 2.392, "formation_energy_ev_per_atom": 0.042, "bulk_modulus_gpa": 11.83, "shear_modulus_gpa": 4.66, "failures": [], "structure_from_the_learned_potential": {"cubic_cell_side_angstrom": 14.602, "positions_angstrom": {"As": [[5.391, 12.858, 5.489], [1.843, 12.747, 12.47], [2.58, 6.556, 6.225], [5.392, 1.187, 13.427], [0.511, 10.159, 0.398], [14.207, 9.672, 3.479], [4.444, 12.553, 9.126], [8.623, 10.989, 1.696], [1.798, 3.976, 11.514], [10.473, 4.084, 14.469], [1.294, 6.659, 14.072], [6.954, 3.354, 3.782], [10.393, 5.696, 7.47], [14.35, 0.835, 11.218], [4.465, 4.621, 8.657], [9.133, 7.527, 0.782], [1.833, 3.488, 1.124], [13.322, 6.803, 6.072]], "Se": [[10.593, 3.308, 7.965], [7.854, 8.123, 5.505], [0.159, 5.211, 0.982], [0.835, 4.01, 9.189], [1.998, 13.042, 6.729], [5.964, 14.392, 8.399], [3.444, 3.662, 4.126], [12.226, 9.698, 10.7], [13.344, 1.463, 0.851], [7.296, 1.762, 0.255], [13.767, 1.915, 3.067], [8.876, 6.636, 4.016], [3.76, 6.894, 8.282], [6.179, 11.066, 4.092], [10.851, 5.91, 1.396], [2.85, 14.457, 11.359], [10.172, 9.17, 2.214], [13.258, 7.101, 3.624], [8.838, 4.417, 4.838], [9.972, 8.138, 13.155], [4.696, 10.78, 12.389], [4.582, 6.739, 0.681], [12.004, 6.219, 9.221], [12.435, 4.773, 3.931], [2.628, 3.219, 7.937], [8.418, 11.805, 3.943], [5.96, 12.852, 1.133], [8.847, 11.257, 12.155], [2.52, 14.011, 1.012], [0.671, 7.727, 7.116], [0.688, 6.088, 11.777], [1.764, 9.539, 2.388], [2.586, 10.189, 9.327], [8.649, 12.064, 8.196], [7.127, 4.088, 0.423], [3.892, 0.909, 2.104], [12.235, 4.843, 13.038], [10.645, 10.341, 13.492], [5.368, 11.266, 7.29], [5.547, 7.315, 13.269], [13.846, 1.443, 7.607], [5.348, 3.84, 5.517], [6.224, 13.498, 13.504], [8.011, 4.459, 10.004], [5.487, 8.568, 2.034], [13.881, 11.216, 5.266], [3.816, 11.958, 1.363], [12.513, 8.477, 8.72], [10.479, 12.999, 9.301], [3.357, 4.207, 14.09], [13.342, 11.098, 1.743], [14.327, 9.692, 11.708], [4.125, 4.507, 11.008], [10.753, 13.971, 2.805], [11.765, 3.536, 11.14], [9.968, 12.852, 0.881], [3.1, 12.736, 4.667], [6.835, 1.615, 11.55], [13.922, 8.138, 14.413], [0.836, 1.725, 14.34], [3.008, 1.371, 4.267], [8.22, 6.182, 8.446], [8.518, 4.918, 13.318], [5.18, 7.385, 3.995], [3.413, 8.544, 5.114], [5.335, 1.597, 9.726], [9.547, 13.33, 11.463], [12.539, 0.376, 5.976], [13.969, 14.413, 4.223], [0.94, 11.385, 10.417], [13.972, 4.519, 5.734], [7.759, 1.216, 4.562], [6.029, 11.324, 10.548], [11.996, 1.297, 11.772], [14.132, 14.223, 9.115], [8.36, 2.739, 8.452], [9.734, 1.418, 3.17], [1.05, 10.888, 6.909], [14.074, 13.463, 12.547], [3.995, 8.567, 11.966], [9.863, 8.888, 6.63], [8.883, 9.738, 8.552]]}}, "structure_relaxed_by_dft": {"cubic_cell_side_angstrom": 14.492, "positions_angstrom": {"As": [[5.381, 12.767, 5.461], [1.83, 13.193, 12.854], [2.273, 6.515, 5.797], [5.313, 1.178, 13.509], [0.968, 10.17, 0.327], [13.756, 9.633, 2.903], [4.521, 12.542, 9.167], [8.676, 11.054, 1.563], [2.03, 3.965, 11.84], [10.489, 4.227, 14.39], [1.239, 6.737, 14.066], [7.035, 3.309, 3.929], [10.098, 5.902, 7.407], [14.09, 0.951, 10.911], [3.554, 4.469, 8.43], [9.527, 7.767, 0.473], [1.71, 3.503, 1.219], [13.21, 5.98, 6.29]], "Se": [[10.422, 3.491, 7.787], [8.084, 8.152, 5.278], [0.214, 5.4, 1.316], [14.414, 3.404, 8.848], [1.994, 12.741, 6.704], [6.073, 14.33, 8.568], [3.639, 3.494, 4.828], [12.362, 10.056, 9.654], [13.226, 1.428, 1.095], [7.314, 1.83, 0.314], [14.244, 1.461, 3.195], [8.556, 6.661, 3.564], [2.064, 6.312, 8.202], [6.463, 10.949, 4.279], [11.152, 6.152, 1.218], [2.859, 0.208, 11.55], [10.465, 9.418, 1.963], [12.004, 6.097, 4.297], [9.044, 4.549, 4.492], [10.548, 8.298, 12.756], [4.671, 10.912, 12.582], [4.494, 6.822, 0.908], [11.079, 6.596, 9.538], [13.206, 3.775, 3.659], [2.008, 2.539, 8.46], [8.557, 11.958, 3.799], [5.974, 12.868, 1.268], [8.822, 11.235, 11.818], [2.516, 13.985, 1.342], [0.251, 7.75, 5.567], [0.649, 5.968, 11.862], [1.685, 9.426, 2.512], [2.532, 9.928, 9.217], [8.728, 12.032, 7.854], [7.121, 4.152, 0.519], [3.88, 0.963, 2.457], [12.218, 4.857, 12.832], [10.808, 10.572, 13.031], [5.407, 11.249, 7.334], [5.266, 7.363, 13.299], [13.252, 0.872, 7.278], [5.725, 3.538, 5.933], [6.29, 13.446, 13.506], [7.782, 4.668, 9.805], [5.383, 8.606, 2.262], [13.54, 10.808, 5.008], [3.867, 11.904, 1.481], [12.777, 7.984, 8.633], [10.419, 13.139, 9.025], [3.262, 4.131, 13.946], [13.69, 11.486, 1.301], [13.958, 9.901, 11.398], [4.051, 4.76, 10.762], [10.811, 13.981, 2.554], [11.641, 3.697, 10.843], [9.842, 12.979, 0.638], [3.109, 12.326, 4.674], [6.643, 1.874, 11.634], [13.943, 8.321, 14.248], [0.618, 1.951, 14.229], [3.047, 1.239, 4.717], [7.773, 6.158, 7.975], [8.495, 4.987, 13.268], [5.306, 7.347, 4.241], [3.725, 8.43, 5.619], [5.283, 1.719, 9.708], [9.33, 13.372, 11.149], [12.006, 13.907, 5.933], [13.547, 13.112, 4.329], [1.218, 11.285, 10.669], [14.33, 3.836, 5.743], [8.142, 1.284, 4.623], [5.918, 11.12, 10.594], [11.732, 1.398, 11.35], [13.986, 13.916, 9.028], [8.278, 2.795, 8.508], [9.903, 1.581, 3.027], [1.334, 10.548, 7.272], [13.978, 13.581, 12.516], [3.623, 8.801, 12.361], [10.234, 9.05, 6.02], [9.346, 9.746, 8.049]]}}, "run_times": ["melt and quench on a learned NEP in LAMMPS, and an anneal on PET-MAD-S 1.6, 6 runs (100 atoms): 701 to 837 s each on 4 vCPUs (Intel Xeon).", "r²SCAN+rVV10 relaxation in VASP, 6 runs (100 atoms): 548 to 2,835 s each on 16 vCPUs (AMD EPYC, Intel Xeon).", "r²SCAN response to a field in VASP, 4 runs (100 atoms): 1,066 to 1,596 s each on 16 vCPUs (Intel Xeon).", "r²SCAN+rVV10 force constants in VASP, 4 runs (100 atoms): 445 to 817 s each on 16 vCPUs (AMD EPYC, Intel Xeon).", "r²SCAN+rVV10 elastic constants in VASP, 6 runs (100 atoms): 660 to 1,261 s each on 16 vCPUs (AMD EPYC, Intel Xeon).", "HSE06 levels in VASP, 4 runs (100 atoms): 152 to 250 s each on 16 vCPUs (AMD EPYC, Intel Xeon).", "r²SCAN optical spectrum in VASP, 4 runs (100 atoms): 513 to 660 s each on 16 vCPUs (AMD EPYC, Intel Xeon)."]}